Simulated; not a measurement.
{"formula": "LiFe6Ge4", "space_group": "R-3m", "property": "altermagnetism and spin splitting", "method": {"name": "r²SCAN", "program": "dft", "known_error": "Its classing of a given order agreed with a second analysis for all 137 antiferromagnets in our tests, so it is as sure as the calculated order and structure."}, "notes": ["The remaining notes are on the crystal's structure and ground state.", "r²SCAN can give a metal moments that are too large, or that the real one lacks, and can choose the wrong order."], "structure": {"cell": {"a": 5.043, "c": 19.687}, "sites": [["Li", "3a", 0, 0, 0], ["Fe", "18h", 0.1698, 0.8302, 0.2298], ["Ge", "6c", 0, 0, 0.1269], ["Ge", "6c", 0, 0, 0.3328]], "relaxed_in": "r²SCAN", "starting_structure": "a measured one from the Crystallography Open Database"}, "values": {"is_altermagnet": false, "largest_spin_moment_within_a_sphere_μB": 2.58, "best_other_order_less_best_altermagnet_meV_per_magnetic_atom": -299}, "ground_state": {"method": "r²SCAN", "program": "dft", "energy_above_hull_meV_per_atom": 0, "magnetic_order": "antiferromagnetic"}, "notes_on_the_results": {"notes": ["In the calculated order, spins are parallel out to 3.85 Å, and opposed in all of the Fe–Fe pairs at 4.08 Å and in none at 4.37 Å. The real crystal's pattern can be another.", "It isn't an altermagnet, since a translation takes one spin's atoms to the other's, which makes the two spins' bands the same at every k-point. Of the orders that were searched, the best altermagnet lies 299 meV per Fe higher. That compares the best order of each sort on the structure and k-points of the search's rougher runs, and so leaves out what each gains by relaxing."]}}